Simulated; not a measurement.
{"formula": "NbP", "space_group": "I4_1md", "property": "dilute substitutional solute", "of": {"solute": "Fe"}, "method": {"name": "r²SCAN supercell, relaxed in a fixed cell and corrected for its strain", "program": "dft", "known_error": "In pure non-magnetic metals, plain r²SCAN missed 22 measured heats of solution by 0.13 eV on average and up to 0.5, 32 changes of volume by 0.6 Å³ and up to 3.8, with transition metals' the worst, and 18 bindings with a vacancy by 0.07 eV and up to 0.2, and all three heats at saturation were 0.3 to 0.7 eV too high; no compound was checked."}, "notes": ["One atom of Fe took the place of one of Nb or P in a supercell of 48 atoms that repeats every 9.4 Å, and the atoms were relaxed in the fixed cell. Each of two unlike sites was calculated.", "No site between the atoms was calculated. Each relaxation kept its starting symmetry, so a lower form with less would have been missed. Zero-point motion and the entropy of vibrations are left out."], "caution": "Some of these results are doubtful; see the notes after them.", "structure": {"cell": {"a": 3.34, "c": 11.449}, "sites": [["Nb", "4a", 0, 0, 0], ["P", "4a", 0, 0, 0.4171]], "relaxed_in": "r²SCAN", "starting_structure": "a calculated one from the Materials Project"}, "values": {"replaces": "Nb", "heat_of_solution_from_its_element_eV": 0.83, "chemical_potential_of_the_replaced_atom_for_that_heat_from_its_element_eV": -2.11, "heat_of_solution_at_saturation_eV": 1.63, "change_of_volume_Å3_per_solute_atom": -3.2, "solute_moment_μB": 2.9}, "ground_state": {"method": "r²SCAN", "program": "dft", "energy_above_hull_meV_per_atom": 0, "magnetic_order": "none"}, "notes_on_the_results": {"notes": ["Its heat of solution on Nb is 0.83 eV, counted from ferromagnetic bcc Fe (space group Im-3m). That is for the growth of the host that favours the solute most, with a chemical potential, counted from the element at 0 K, of −2.11 eV for Nb, in equilibrium with solid NbP₂ from the Materials Project. It would be 3.29 eV on P, in the growth that favours each. At saturation the heat on Nb is 1.63 eV, with chemical potentials, counted from the elements at 0 K, of −0.15 eV for Fe and −1.46 eV for Nb, in equilibrium with solid FeP from the Materials Project. The higher that is, the less dissolves. r²SCAN puts the magnetic metal Fe too low in energy beside many of its compounds, so a heat that is counted from it may be some tenths of an eV too high, above all where the solute loses its moment.", "Relaxing moves the nearest atoms: 6 P by 0.03 Å inwards on average. By the cell's stress and the host's bulk modulus, each atom of Fe would shrink the crystal by 3.2 Å³, or 20% of a mean atom's volume. The Fe has a moment of 2.92 μB. A real solute's may fluctuate or be screened, which this calculation can't show, and its size and heat depend on it.", "Only the neutral solute was calculated. The host's bands only touch or overlap slightly, so the real crystal may have a gap, and a charged solute may then cost less.", "The remaining notes are on the crystal's structure and ground state.", "The ground state's bands, in r²SCAN, touch or overlap only slightly, and that functional can close a real gap."]}, "run_times": {"this_property": ["Choice of a supercell: 3 s on 16 vCPUs (AMD EPYC).", "r²SCAN single point, 7 runs: from 11 s (4 atoms, 2,304 k-points) to 4.5 min (48 atoms, 192 k-points, spin-polarised) on 16 vCPUs, summing to 10 min.", "r²SCAN relaxation in a fixed cell, 6 runs (48 atoms, 3×3×3 k-mesh): from 27 s (4 steps) to 88 s (spin-polarised, 6 steps) on 16 vCPUs (AMD EPYC), summing to 5.0 min.", "Together these used 4.1 vCPU-hours.", "Its runs, timed or not, include those on the perfect crystal, but not any shared ones behind its elements' energies and its competing phases."]}}